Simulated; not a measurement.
{"formula": "Zr2Ti2GeSi", "space_group": "P4mm", "property": "orbital make-up of the electronic states", "method": {"name": "r²SCAN, with Löwdin's projections of the states", "program": "our DFT code", "known_error": "In our tests on 61 crystals, our DFT code and VASP agreed within 0.05 eV on a centre and 1 point on a share nine times in ten, but another choice of orbitals often changes a share by 10 to 60% of itself, and typically moves a centre by 0.1 eV, or by 0.3 for an early metal's d and 0.7 for a metal's p."}, "notes": ["Our DFT code projects the states on free atoms' orbitals, made orthogonal by Löwdin's method, and our own script averages over energy, so counts and shares are approximate.", "A shell's centre is the mean energy of the middle 80% of its filled states, over all its element's atoms, and its marks are the means around their 10% and 90% points. Its count includes its share of the bonds, so a formally empty shell has one too.", "Energies are from the Fermi level, and states are counted down to −17 eV. A shell may have gaps between its marks, so its centre is a mean and needn't be a level. Weight in a distant band can pull a mark far out, and the centre too.", "Densities of states are of both spins, and are converged to about 5%, except beside narrow peaks and in dips. Those at the Fermi level are averaged over about 0.1 eV, so beside a steep edge they take in its tail.", "The rest of the states lies in shells that aren't named, such as most elements' outer s, or in no orbital, as between the atoms. Most metals' empty p shells aren't projected on, so their neighbours' counts and shares take in part of that weight.", "The remaining notes are on the crystal's structure and ground state.", "r²SCAN can give a metal moments that are too large, or that the real one lacks, and can choose the wrong order."], "caution": "The crystal's structure or ground state is in some doubt; see the notes after the results.", "structure": {"cell": {"a": 3.823, "c": 7.384}, "sites": [["Zr", "1a", 0, 0, 0], ["Zr", "1b", 0.5, 0.5, 0.2823], ["Ti", "2c", 0.5, 0, 0.6472], ["Ge", "1a", 0, 0, 0.3857], ["Si", "1b", 0.5, 0.5, 0.9016]], "relaxed_in": "r²SCAN", "starting_structure": "a calculated one from the Open Quantum Materials Database"}, "values": {"filled_shells": {"Zr 4d": {"electrons_per_atom": 3.1, "centre_eV": -1.76, "lower_mark_eV": -5.3, "upper_mark_eV": -0.4}, "Ti 3d": {"electrons_per_atom": 2.9, "centre_eV": -1.54, "lower_mark_eV": -3.9, "upper_mark_eV": -0.4}, "Ge 4s": {"electrons_per_atom": 1.3, "centre_eV": -8.95, "lower_mark_eV": -9.7, "upper_mark_eV": -7.1}, "Ge 4p": {"electrons_per_atom": 3.2, "centre_eV": -2.79, "lower_mark_eV": -4.3, "upper_mark_eV": -1.3}, "Si 3p": {"electrons_per_atom": 3.2, "centre_eV": -2.75, "lower_mark_eV": -4.3, "upper_mark_eV": -1.3}}, "states_at_the_fermi_level_per_eV_per_atom": 0.56, "mean_states_per_eV_per_atom_in_ranges_from_the_fermi_level": {"−1.5 to 0 eV": 0.89, "−0.3 to 0 eV": 0.57, "0 to 0.3 eV": 0.53, "0 to 1.5 eV": 0.62}, "shares_at_the_fermi_level_percent": {"Ti 3d": 51, "Zr 4d": 39, "Ge 4p": 3, "Si 3p": 2, "the rest": 5}, "states_at_the_fermi_level_per_eV_per_atom_of_its_element": {"Zr 4d": 0.64, "Ti 3d": 0.86, "Ge 4s": 0.004, "Ge 4p": 0.086, "Si 3p": 0.078}}, "ground_state": {"method": "r²SCAN", "program": "our DFT code", "energy_above_hull_meV_per_atom": 16, "magnetic_order": "ferromagnetic", "kind_of_order_is_decided_in_this_method": false}, "notes_on_the_results": {"notes": ["Within 1.5 eV of the Fermi level the density of states, per eV and atom and averaged over about 0.1 eV, is highest (1.49) at −0.95 eV. It stays above half of that from −1.33 to −0.58 eV. Within 1.5 eV of the Fermi level it is lowest (0.31) at the lower end of that range.", "The remaining notes are on the crystal's structure and ground state.", "The magnetic order is undecided, since the lowest states are too close to rank with confidence."]}, "run_times": {"this_property": ["Our DFT code, r²SCAN single point with density of states (6 atoms, 405 k-points, 2,601-point k-mesh for the density of states, spin-polarised): 28 s on 16 vCPUs (AMD EPYC)."]}}